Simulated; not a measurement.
{"formula": "TlHCO2", "space_group": "Pnna", "property": "effective masses", "method": {"name": "r²SCAN without spin–orbit coupling or phonons, as the bare bands' conductivity masses, averaged over each edge's carriers at 300 K", "program": "The DFT code and BoltzTraP2 26.3.1", "known_error": "Without spin–orbit coupling, masses in compounds of Tl, Pb, Bi, Po or At can be far off, and in our tests on two lead chalcogenides were about four times the measured ones or more."}, "notes": ["A carrier's mass is the harmonic mean over directions.", "The distance to the next band is the least at one k-point, among the states within 0.1 eV of the edge.", "Spin–orbit coupling on its heavy atoms can change the masses markedly.", "The remaining notes are on the crystal's structure and ground state.", "The gap in r²SCAN is typically 20 to 30% too narrow, by our tests.", "With spin–orbit coupling a gap in r²SCAN is usually too narrow, so it needn't be nearer the real one than the gap without."], "values": {"electron_mass_mₑ": 0.66, "electron_masses_by_direction_mₑ": {"along a": 0.4, "along b": 0.92, "along c": 1.0}, "electron_density_of_states_mass_mₑ": 0.67, "effective_density_of_conduction_states_at_300_K_per_cm3": 1.4e+19, "conduction_bottom_at": "Γ", "distance_to_the_next_conduction_band_eV": 0.17, "hole_mass_mₑ": 1.2, "hole_masses_by_direction_mₑ": {"along a": 0.55, "along b": 2.0, "along c": 6.7}, "hole_density_of_states_mass_mₑ": 2.5, "effective_density_of_valence_states_at_300_K_per_cm3": 1e+20, "valence_top_at": "Γ", "distance_to_the_next_valence_band_eV": 0.21}, "structure": {"cell": {"a": 6.759, "b": 7.926, "c": 5.814}, "sites": [["Tl", "4c", 0.25, 0, 0.2364], ["H", "4d", 0.6659, 0.25, 0.25], ["C", "4d", 0.8296, 0.25, 0.25], ["O", "8e", 0.0842, 0.6702, 0.592]], "relaxed_in": "r²SCAN", "starting_structure": "a calculated one from the Materials Project"}, "ground_state": {"method": "r²SCAN", "program": "dft", "energy_above_hull_meV_per_atom": 106, "magnetic_order": "none"}, "notes_on_the_results": {"notes": ["The remaining notes are on the crystal's structure and ground state.", "The crystal's relaxation began in space group Pna2_1 with 20 atoms in the primitive cell, and ended within 0.03 Å of the higher symmetry of space group Pnna."]}, "run_times": {"this_property": ["r²SCAN single point with band energies, 6 runs (20 atoms, 36 k-points): from 10 s (bands at 42 k-points) to 38 s (bands at 177 k-points) on 16 vCPUs (AMD EPYC), summing to 2.2 min.", "r²SCAN single point with band energies (20 atoms, 36 k-points, bands at 1 k-point): 15 s on 4 vCPUs (AMD EPYC).", "BoltzTraP2, band interpolation and Boltzmann transport (20 atoms, 5 bands, 510 irreducible k-points): 16 s on 4 vCPUs (AMD EPYC).", "Together these used 38 vCPU-minutes."]}}